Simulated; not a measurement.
{"material": "amorphous SiO₂/largely crystalline HfO₂ with an oxide layer of C, at 10.9×10¹⁴ cations/cm²", "family": "thinner and thicker dipole layers between amorphous silica and largely crystalline hafnia", "design": {"dopant": "C", "codopant": null, "share": 50, "cations": 12}, "added_cations_1e14_per_cm2": {"C": 10.88}, "method": "Learned potentials made this structure. NEP89 quenched the two films, and PET-MAD relaxed them, and then, with every mass set to 25 u, melted the middle of the stack at 5000 K, held it at 3200 K for 4.5 ps, cooled it to 1400 K in 9 ps and then to 100 K, and relaxed it. r²SCAN at 500 eV (PAW, Γ point, dipole correction) then relaxed it for up to 12 steps, towards 0.12 eV/Å. Atoms tagged 0 stayed where the potentials put them, and those tagged 2 moved as one body. The undoped stacks' and crystalline oxides' values were calculated beforehand in the DFT code, with the same PAW files. A threshold shift is the vacuum step of a blank, which is the same stack with a layer of HfO₂, less this stack's. In trials with C alone, at eight cations a cell, no chain of bonds joined the silica to the hafnia in 12 of 16 cells. The shift of such a cell is that of two separate faces with the oxide between them, and not of a bonded gate stack. About half of the carbon was free CO₂. The blank's layer has as many cations as this one. What HSE06 adds to the blank is taken from a blank with eight. No cell was tested for whether bonds still join the silica to the hafnia.", "check_against_measurements": "At this dose the method failed its check. With La, Al and Y, mean shifts from the blank were 0.37 V off, where predicting no shift gives 0.29, though the three came out in the measured order. From the stack with no layer, which wasn't the check's zero, they were 0.20 V off. The measured values were interpolated or scaled from other doses, and the other elements and quantities are unchecked at this one. No measured shift was compared for C.", "limits": "There is no silicon channel, gate metal or fixed charge, and the layer was put at the interface by hand. The potentials have no explicit long-range electrostatics. PET-MAD's energies favour large dipoles more than r²SCAN's do, so it probably exaggerates differences between layers. The slab's free faces can set its gap. The melt's height is fixed by an assumed volume for each oxide, which the added thickness mostly repeats.", "note": "This is one small glass. Its step scatters from glass to glass by 0.6 to 1.2 V, depending on the layer, so only the mean of many is a prediction. A state's shares are as the DFT code divides it among the atoms, and another division would give other shares.", "zero_of_the_shifts": "The blank only adds HfO₂ to HfO₂, which should shift nothing, yet its vacuum step lies 0.41 ± 0.05 V from that of the stack with no layer, for an unknown cause. So the zero of these shifts is unsure by about that much, and those from the blank were mostly more negative than the measured ones.", "r2SCAN": {"vacuum_step_hafnia_less_silica_eV": -1.278, "slab_gap_eV": 4.324, "highest_filled_state_shares": {"Si": 0.0, "O": 0.95, "Hf": 0.02, "C": 0.03}, "lowest_empty_state_shares": {"Si": 0.0, "O": 0.32, "Hf": 0.09, "C": 0.59}, "threshold_shift_V": -0.484, "largest_force_left_eV_per_angstrom": 2.009, "dopants": {"C": {"effective_coordination_number": 2.0, "oxygen_bond_angstrom": 1.175, "share_of_its_oxygens_on_Si": 0.0, "share_of_its_oxygens_on_Hf": 0.2}}, "Si_O_Si_bridges": 48, "oxygens_on_one_Si": 0, "O_O_bonds": 1}, "structure_from_the_learned_potentials": {"cell_angstrom": [10.5, 10.5, 32.0], "elements": "Si O O Si O O O O O O O O O O Si O O O O Si O Si O Si O O O Si O O Si O Si Si O O O O O Si O O Si Si Si Si Si O O O O O O Si Si O O O Si Si Si Si O O O O O O Si Si O O O O Hf O O Hf Hf O O Hf O O O O O Hf Hf O O Hf Hf O O Hf O O O O O Hf O O O Hf Hf Hf O O Hf O O O Hf O O O O O O O O Hf O Hf Hf Hf Hf O O O O O O O O Hf Hf Hf Hf O O O O O O O C O O C C O O C O O O O O C O C O C O O O C O O C O O O C O C C", "tags": "100111110011010010000000101011011001100100010100000110010011110011111001221221222221111112221121211121212221121212221122112211212111221212221111111111111111111111111111111111111111", "positions_angstrom": [[5.402, 5.213, 9.829], [6.033, 1.217, 6.232], [3.886, 8.082, 8.547], [3.24, 4.327, 11.703], [1.313, 1.17, 11.89], [0.25, 6.646, 11.685], [10.29, 0.382, 9.758], [6.798, 4.545, 10.369], [4.447, 2.524, 7.958], [1.002, 2.716, 5.195], [3.4, 2.837, 12.351], [7.607, 2.188, 11.189], [8.086, 0.843, 7.917], [1.304, 7.871, 9.556], [3.244, 1.565, 8.488], [6.092, 9.52, 7.764], [1.616, 4.456, 11.551], [9.304, 9.105, 7.966], [6.905, 5.936, 5.96], [1.547, 9.244, 5.798], [5.449, 5.414, 8.21], [9.769, 4.477, 8.427], [0.288, 3.91, 7.327], [2.596, 6.413, 5.921], [6.502, 0.04, 12.311], [10.462, 9.365, 5.519], [7.904, 10.153, 10.166], [6.982, 0.121, 6.934], [3.886, 5.565, 12.577], [4.076, 4.36, 10.288], [2.14, 1.703, 5.809], [9.297, 4.327, 11.544], [4.238, 7.025, 11.879], [4.805, 9.402, 8.735], [7.857, 9.764, 5.865], [8.861, 3.364, 9.181], [2.772, 7.628, 11.57], [8.753, 5.523, 7.737], [1.642, 5.239, 5.323], [2.884, 1.474, 11.617], [5.622, 3.816, 6.059], [9.032, 7.354, 5.903], [8.516, 5.862, 6.173], [7.792, 0.593, 11.502], [4.952, 2.414, 6.407], [0.124, 0.198, 11.382], [9.152, 8.893, 6.331], [4.192, 6.049, 5.902], [2.104, 0.169, 5.257], [2.278, 7.878, 5.216], [9.487, 4.816, 5.312], [2.906, 1.798, 10.024], [0.615, 9.197, 11.705], [5.515, 5.344, 6.574], [2.284, 7.912, 8.299], [5.231, 9.518, 10.268], [2.138, 6.531, 7.476], [2.01, 1.713, 7.446], [8.951, 10.378, 8.939], [1.233, 7.825, 11.163], [0.19, 5.122, 11.137], [8.113, 3.612, 10.61], [3.814, 0.082, 8.325], [1.738, 9.137, 7.402], [0.175, 5.212, 9.528], [9.252, 0.469, 12.22], [5.193, 6.636, 10.605], [3.843, 0.25, 12.076], [5.136, 9.777, 11.857], [0.465, 4.179, 5.737], [3.65, 2.209, 5.46], [4.984, 8.309, 12.582], [7.303, 10.101, 26.739], [2.055, 3.09, 26.756], [7.606, 8.306, 22.649], [2.055, 10.094, 26.744], [4.498, 6.587, 26.805], [2.364, 8.361, 22.633], [5.927, 3.09, 25.265], [9.742, 3.094, 26.802], [7.302, 3.097, 26.732], [0.682, 10.095, 25.272], [9.744, 6.597, 26.796], [6.478, 7.778, 15.924], [0.998, 4.969, 21.232], [6.208, 10.071, 23.082], [6.149, 3.194, 23.176], [4.964, 3.113, 21.504], [7.564, 4.859, 22.648], [2.054, 6.597, 26.755], [4.498, 3.084, 26.8], [0.684, 3.096, 25.281], [2.384, 4.846, 22.656], [8.721, 6.568, 23.003], [10.067, 4.844, 24.987], [5.034, 10.068, 21.397], [2.091, 8.342, 24.793], [0.916, 10.125, 23.058], [6.252, 8.192, 21.21], [9.022, 8.214, 21.137], [7.339, 8.344, 24.788], [10.202, 6.599, 21.571], [10.066, 8.346, 24.981], [0.942, 6.617, 23.191], [2.094, 4.847, 24.8], [8.597, 8.345, 26.37], [3.347, 1.337, 26.378], [7.726, 1.357, 22.648], [3.462, 6.609, 22.973], [7.341, 4.852, 24.783], [2.428, 1.256, 22.635], [4.498, 10.087, 26.803], [0.984, 8.275, 21.183], [9.744, 10.095, 26.795], [8.594, 1.345, 26.367], [7.338, 1.345, 24.781], [1.694, 8.924, 17.62], [6.167, 6.565, 23.177], [10.066, 1.348, 24.983], [4.811, 1.338, 24.981], [3.496, 10.068, 22.941], [3.886, 1.315, 21.176], [4.816, 4.841, 24.99], [3.346, 8.337, 26.378], [6.217, 4.887, 21.161], [4.93, 6.588, 21.56], [8.594, 4.844, 26.37], [10.11, 9.966, 21.356], [5.928, 10.09, 25.27], [1.344, 0.817, 20.85], [2.718, 7.43, 14.743], [0.0, 2.639, 14.278], [2.091, 1.349, 24.793], [4.814, 8.338, 24.987], [6.343, 1.527, 21.267], [7.304, 6.596, 26.749], [9.365, 1.415, 21.331], [0.685, 6.595, 25.278], [5.933, 6.591, 25.275], [3.35, 4.838, 26.383], [10.176, 3.294, 21.464], [8.678, 3.166, 22.942], [3.808, 8.34, 21.128], [8.997, 4.907, 21.099], [6.985, 3.673, 17.46], [0.16, 4.95, 14.333], [0.007, 9.735, 18.984], [2.755, 6.192, 16.703], [2.633, 1.91, 15.311], [8.001, 3.768, 15.38], [2.075, 1.18, 18.745], [8.132, 0.57, 15.919], [0.075, 3.793, 14.313], [2.529, 0.784, 15.066], [8.726, 10.033, 22.87], [7.069, 9.905, 19.17], [0.767, 2.678, 19.768], [3.458, 3.065, 22.912], [9.098, 0.825, 16.508], [4.706, 3.001, 19.138], [3.772, 4.872, 21.15], [4.679, 2.253, 18.242], [10.123, 7.85, 15.525], [1.425, 1.578, 19.685], [8.62, 7.772, 13.761], [0.881, 9.356, 18.305], [7.417, 9.314, 18.127], [5.813, 10.142, 19.404], [0.95, 3.02, 23.037], [2.728, 6.812, 15.725], [4.682, 1.552, 17.333], [10.199, 6.411, 18.955], [6.072, 6.772, 15.525], [7.959, 10.303, 19.988], [7.173, 0.353, 15.308], [2.741, 3.044, 15.535], [9.872, 5.833, 18.043], [5.665, 5.756, 15.139], [7.49, 3.723, 16.419], [9.376, 7.808, 14.638]]}, "structure_after_r2SCAN": {"cell_angstrom": [10.5, 10.5, 32.0], "elements": "Si O O Si O O O O O O O O O O Si O O O O Si O Si O Si O O O Si O O Si O Si Si O O O O O Si O O Si Si Si Si Si O O O O O O Si Si O O O Si Si Si Si O O O O O O Si Si O O O O Hf O O Hf Hf O O Hf O O O O O Hf Hf O O Hf Hf O O Hf O O O O O Hf O O O Hf Hf Hf O O Hf O O O Hf O O O O O O O O Hf O Hf Hf Hf Hf O O O O O O O O Hf Hf Hf Hf O O O O O O O C O O C C O O C O O O O O C O C O C O O O C O O C O O O C O C C", "tags": "100111110011010010000000101011011001100100010100000110010011110011111001221221222221111112221121211121212221121212221122112211212111221212221111111111111111111111111111111111111111", "positions_angstrom": [[5.397, 5.211, 9.826], [6.033, 1.217, 6.232], [3.886, 8.082, 8.547], [3.226, 4.341, 11.704], [1.309, 1.182, 11.899], [0.249, 6.655, 11.684], [10.288, 0.387, 9.762], [6.776, 4.512, 10.362], [4.447, 2.524, 7.958], [1.002, 2.716, 5.195], [3.396, 2.852, 12.349], [7.625, 2.183, 11.193], [8.086, 0.843, 7.917], [1.298, 7.874, 9.552], [3.244, 1.565, 8.488], [6.092, 9.52, 7.764], [1.6, 4.464, 11.572], [9.304, 9.105, 7.966], [6.905, 5.936, 5.96], [1.547, 9.244, 5.798], [5.449, 5.414, 8.21], [9.769, 4.477, 8.427], [0.288, 3.91, 7.327], [2.596, 6.413, 5.921], [6.501, 0.039, 12.312], [10.462, 9.365, 5.519], [7.909, 10.153, 10.168], [6.982, 0.121, 6.934], [3.882, 5.574, 12.582], [4.049, 4.387, 10.283], [2.14, 1.703, 5.809], [9.285, 4.349, 11.542], [4.242, 7.027, 11.87], [4.805, 9.402, 8.735], [7.857, 9.764, 5.865], [8.868, 3.363, 9.187], [2.778, 7.62, 11.545], [8.753, 5.523, 7.737], [1.642, 5.239, 5.323], [2.88, 1.485, 11.618], [5.622, 3.816, 6.059], [9.032, 7.354, 5.903], [8.516, 5.862, 6.173], [7.797, 0.589, 11.505], [4.952, 2.414, 6.407], [0.13, 0.201, 11.379], [9.152, 8.893, 6.331], [4.192, 6.049, 5.902], [2.104, 0.169, 5.257], [2.278, 7.878, 5.216], [9.487, 4.816, 5.312], [2.901, 1.799, 10.026], [0.629, 9.203, 11.702], [5.515, 5.344, 6.574], [2.284, 7.912, 8.299], [5.23, 9.52, 10.27], [2.138, 6.531, 7.476], [2.01, 1.713, 7.446], [8.952, 10.378, 8.936], [1.236, 7.828, 11.156], [0.181, 5.133, 11.13], [8.111, 3.612, 10.609], [3.814, 0.082, 8.325], [1.738, 9.137, 7.402], [0.179, 5.213, 9.526], [9.257, 0.452, 12.226], [5.214, 6.632, 10.616], [3.839, 0.26, 12.078], [5.129, 9.785, 11.854], [0.465, 4.179, 5.737], [3.65, 2.209, 5.46], [4.966, 8.32, 12.588], [7.471, 10.392, 26.842], [2.224, 3.381, 26.859], [7.762, 8.646, 22.759], [2.224, 10.385, 26.847], [4.667, 6.878, 26.908], [2.507, 8.626, 22.765], [6.096, 3.381, 25.368], [9.911, 3.384, 26.905], [7.471, 3.388, 26.835], [0.851, 10.386, 25.375], [9.913, 6.888, 26.899], [6.036, 9.038, 15.374], [1.126, 5.288, 21.328], [6.387, 10.447, 23.152], [6.368, 3.267, 23.117], [5.051, 3.52, 21.566], [7.757, 5.164, 22.74], [2.223, 6.888, 26.858], [4.667, 3.376, 26.903], [0.853, 3.387, 25.384], [2.506, 5.175, 22.768], [8.886, 6.89, 23.058], [10.236, 5.135, 25.09], [5.096, 10.264, 21.533], [2.26, 8.633, 24.895], [1.119, 10.418, 23.214], [6.393, 8.557, 21.305], [9.166, 8.636, 21.247], [7.508, 8.635, 24.89], [10.341, 6.932, 21.641], [10.234, 8.637, 25.084], [1.1, 6.92, 23.266], [2.263, 5.138, 24.902], [8.766, 8.636, 26.472], [3.515, 1.628, 26.48], [7.934, 1.652, 22.798], [3.648, 6.889, 23.098], [7.509, 5.143, 24.886], [2.655, 1.604, 22.805], [4.666, 10.378, 26.906], [1.142, 8.586, 21.288], [9.912, 10.386, 26.898], [8.762, 1.636, 26.469], [7.506, 1.636, 24.884], [1.326, 9.339, 17.649], [6.357, 6.879, 23.26], [10.235, 1.639, 25.085], [4.98, 1.629, 25.084], [3.646, 10.332, 23.047], [4.187, 1.666, 21.419], [4.985, 5.132, 25.093], [3.515, 8.628, 26.481], [6.372, 5.197, 21.284], [5.09, 6.895, 21.672], [8.763, 5.135, 26.472], [10.366, 10.297, 21.595], [6.097, 10.382, 25.373], [1.564, 1.162, 21.057], [2.22, 7.719, 14.567], [-0.162, 2.881, 14.264], [2.259, 1.64, 24.896], [4.983, 8.629, 25.09], [6.724, 1.578, 21.003], [7.473, 6.887, 26.852], [9.487, 1.68, 21.394], [0.854, 6.886, 25.381], [6.102, 6.882, 25.378], [3.518, 5.129, 26.486], [10.354, 3.589, 21.54], [8.889, 3.465, 23.046], [3.912, 8.577, 21.238], [9.145, 5.2, 21.185], [6.729, 4.346, 16.834], [0.103, 5.183, 14.418], [-0.084, 10.268, 19.238], [1.928, 6.563, 16.556], [2.426, 2.058, 15.549], [7.508, 4.409, 14.65], [2.311, 1.382, 18.951], [8.873, 1.044, 15.975], [-0.031, 4.031, 14.347], [2.449, 0.947, 15.227], [8.921, 10.365, 23.062], [6.632, 10.707, 19.085], [0.974, 2.959, 19.869], [3.646, 3.456, 23.043], [9.805, 1.107, 16.659], [4.966, 3.31, 19.221], [3.898, 5.194, 21.228], [4.895, 2.648, 18.256], [9.644, 8.555, 15.017], [1.647, 1.866, 19.84], [8.215, 8.051, 13.267], [0.651, 9.82, 18.442], [7.21, 10.262, 18.152], [5.437, 10.544, 19.504], [1.135, 3.312, 23.108], [2.071, 7.14, 15.56], [4.861, 2.043, 17.282], [10.217, 6.805, 18.992], [5.653, 7.928, 15.301], [7.384, 11.647, 19.835], [7.948, 1.0, 15.281], [2.405, 3.177, 15.854], [9.8, 6.299, 18.068], [5.279, 6.806, 15.245], [7.11, 4.377, 15.738], [8.934, 8.306, 14.135]]}, "run_times": ["melt and quench of 2 cells with the learned potential PET-MAD, 64 runs (180 atoms): 2,877 to 6,051 s each on 4 vCPUs (AMD EPYC, Intel Xeon).", "r²SCAN relaxation, 117 runs (180 atoms): 285 to 1,718 s each on 16 vCPUs (AMD EPYC, Intel Xeon).", "HSE06 single point, 3 runs (180 atoms): 545 to 676 s each on 16 vCPUs (AMD EPYC).", "r²SCAN relaxation, 4 runs (180 atoms): 902 to 1,943 s each on 16 vCPUs (AMD EPYC, Intel Xeon)."]}